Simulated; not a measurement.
{"series": "Ions by the loss of Br from MOBr3, in the gas", "what_changes": "the central atom, M", "about": "These values are gathered from the members' own records, and the series may have further members that aren't given here. A pair of members is compared in the methods that have both. The methods disagree on it if two put it in opposite orders, each by more than any stated margin, and it's otherwise too close to tell if one is within that margin. Signs are counted likewise. A percentage is null where the mean size is within the margin. Agreement between methods doesn't show that they're right.", "quantities": [{"quantity": "the threshold at 0 K of dissociative attachment, with the electron on what is lost, in eV", "methods_and_checks": ["A threshold is the least energy that an electron has to bring for the parts at rest, with no barrier or resonance calculated, and a negative one means that the step gives out energy. Single points in PySCF, in a triple-zeta basis with diffuse functions (quadruple zeta for CCSD(T)), on ωB97X-D3(BJ) structures, with a shared spin–orbit shift and, unless the value is vertical, zero-point energy. A member may never have been made. Each ion has the lowest form that any start reached. Other isomers weren't searched for, and may lie lower. Thresholds of attachment aren't checked against measurements."], "members": [{"member": "e⁻ + VOBr3 → VOBr2 + Br⁻", "note": "ωB97M-V is 0.55 eV from CCSD(T) for this value, so the main value is unsure. CCSD(T) is unsure, since its triples move it by 0.86 eV for this value.", "ωB97M-V": -0.94, "PBE0-D3(BJ)": -0.65, "r²SCAN-D4": -0.25, "B2GP-PLYP-D3(BJ)": 0.15, "CCSD(T)": -0.39}, {"member": "e⁻ + NbOBr3 → NbOBr2 + Br⁻", "ωB97M-V": 0.39, "PBE0-D3(BJ)": 0.55, "r²SCAN-D4": 0.63, "B2GP-PLYP-D3(BJ)": 0.73, "CCSD(T)": 0.52}, {"member": "e⁻ + CrOBr3 → CrOBr2 + Br⁻", "note": "ωB97M-V is 0.45 eV from CCSD(T) for this value, so the main value is unsure. CCSD(T) is unsure, since its triples move it by 0.87 eV for this value. Its own record has more doubts.", "ωB97M-V": -1.89, "PBE0-D3(BJ)": -1.63, "r²SCAN-D4": -1.12, "B2GP-PLYP-D3(BJ)": -1.73, "CCSD(T)": -1.44}, {"member": "e⁻ + MoOBr3 → MoOBr2 + Br⁻", "ωB97M-V": -0.69, "PBE0-D3(BJ)": -0.48, "r²SCAN-D4": -0.31, "B2GP-PLYP-D3(BJ)": -0.26, "CCSD(T)": -0.54}, {"member": "e⁻ + WOBr3 → WOBr2 + Br⁻", "note": "The singlet of WOBr2 lies too close to its triplet to be sure of its spin.", "ωB97M-V": -0.19, "PBE0-D3(BJ)": -0.05, "r²SCAN-D4": 0.03, "B2GP-PLYP-D3(BJ)": 0.14, "CCSD(T)": -0.14}, {"member": "e⁻ + RuOBr3 → RuOBr2 + Br⁻", "note": "The methods disagree on the spin of RuOBr2: the triplet is lower in r²SCAN-D4, by up to 0.03 eV. The relaxed RuOBr2 is taken as the singlet in every method. In the reference determinant of CCSD(T), RuOBr2 is a mixture of spins (⟨S²⟩ is 0.43, against 0.00 for a pure singlet), which makes CCSD(T) less sure.", "ωB97M-V": -1.57, "PBE0-D3(BJ)": -1.25, "r²SCAN-D4": -1.02, "B2GP-PLYP-D3(BJ)": -1.22, "CCSD(T)": -1.41}, {"member": "e⁻ + IrOBr3 → IrOBr2 + Br⁻", "ωB97M-V": -1.65, "PBE0-D3(BJ)": -1.47, "r²SCAN-D4": -1.38, "B2GP-PLYP-D3(BJ)": -1.3, "CCSD(T)": -1.5}, {"member": "e⁻ + POBr3 → POBr2 + Br⁻", "ωB97M-V": -0.47, "PBE0-D3(BJ)": -0.47, "r²SCAN-D4": -0.58, "B2GP-PLYP-D3(BJ)": -0.46, "CCSD(T)": -0.47}, {"member": "e⁻ + AsOBr3 → AsOBr2 + Br⁻", "ωB97M-V": -1.14, "PBE0-D3(BJ)": -1.07, "r²SCAN-D4": -1.18, "B2GP-PLYP-D3(BJ)": -0.91, "CCSD(T)": -1.0}, {"member": "e⁻ + SbOBr3 → SbOBr2 + Br⁻", "ωB97M-V": -1.21, "PBE0-D3(BJ)": -1.13, "r²SCAN-D4": -1.15, "B2GP-PLYP-D3(BJ)": -0.9, "CCSD(T)": -0.93}], "agreement": {"margin": 0.05, "all methods": {"on_each_member's_sign": {"agree": 8, "disagree": 2}, "on_each_pair's_order": {"agree": 34, "disagree": 8, "too_close_to_tell": 3}}, "PBE0-D3(BJ) against ωB97M-V": {"on_each_member's_sign": {"agree": 9, "disagree": 0, "too_close_to_tell": 1}, "on_each_pair's_order": {"agree": 44, "disagree": 0, "too_close_to_tell": 1}, "mean_difference": 0.171, "mean_absolute_difference_as_percent_of_the_mean_size": 16.9, "mean_absolute_difference_in_changes_between_members_as_percent_of_their_mean_size": 14.6}, "r²SCAN-D4 against ωB97M-V": {"on_each_member's_sign": {"agree": 9, "disagree": 0, "too_close_to_tell": 1}, "on_each_pair's_order": {"agree": 36, "disagree": 7, "too_close_to_tell": 2}, "mean_difference": 0.303, "mean_absolute_difference_as_percent_of_the_mean_size": 32.8, "mean_absolute_difference_in_changes_between_members_as_percent_of_their_mean_size": 42.1}, "B2GP-PLYP-D3(BJ) against ωB97M-V": {"on_each_member's_sign": {"agree": 8, "disagree": 2}, "on_each_pair's_order": {"agree": 40, "disagree": 3, "too_close_to_tell": 2}, "mean_difference": 0.36, "mean_absolute_difference_as_percent_of_the_mean_size": 35.5, "mean_absolute_difference_in_changes_between_members_as_percent_of_their_mean_size": 32.5}, "CCSD(T) against ωB97M-V": {"on_each_member's_sign": {"agree": 10, "disagree": 0}, "on_each_pair's_order": {"agree": 40, "disagree": 4, "too_close_to_tell": 1}, "mean_difference": 0.206, "mean_absolute_difference_as_percent_of_the_mean_size": 20.3, "mean_absolute_difference_in_changes_between_members_as_percent_of_their_mean_size": 22.5}}}, {"quantity": "the threshold at 0 K of dissociative ionisation, in eV", "methods_and_checks": ["A threshold is the least energy that an electron has to bring for the parts at rest, with no barrier or resonance calculated, and a negative one means that the step gives out energy. Single points in PySCF, in a triple-zeta basis with diffuse functions (quadruple zeta for CCSD(T)), on ωB97X-D3(BJ) structures, with a shared spin–orbit shift and, unless the value is vertical, zero-point energy. A member may never have been made. Each ion has the lowest form that any start reached. Other isomers weren't searched for, and may lie lower. The check that follows covers only the members that are marked as within it. On 16 measured thresholds of dissociative ionisation (of halomethanes, three hydrides and three carbonyls), ωB97M-V is off by a mean of 0.25 eV (2.1%), which passes the limit of 3% that was set beforehand, as do its trends."], "members": [{"member": "e⁻ + VOBr3 → VOBr2⁺ + Br + 2 e⁻", "ωB97M-V": 12.16, "PBE0-D3(BJ)": 12.26, "r²SCAN-D4": 12.35, "B2GP-PLYP-D3(BJ)": 12.18, "CCSD(T)": 12.22}, {"member": "e⁻ + NbOBr3 → NbOBr2⁺ + Br + 2 e⁻", "ωB97M-V": 12.21, "PBE0-D3(BJ)": 12.26, "r²SCAN-D4": 12.31, "B2GP-PLYP-D3(BJ)": 12.28, "CCSD(T)": 12.26}, {"member": "e⁻ + CrOBr3 → CrOBr2⁺ + Br + 2 e⁻", "note": "In the reference determinant of B2GP-PLYP-D3(BJ), CrOBr3 is a mixture of spins (⟨S²⟩ is 1.39, against 0.75 for a pure doublet), which makes B2GP-PLYP-D3(BJ) less sure. In ωB97M-V, CrOBr2⁺ is a mixture of spins (⟨S²⟩ is 0.98, against 0.75 for a pure doublet), and no energy is corrected for that.", "ωB97M-V": 11.69, "PBE0-D3(BJ)": 11.75, "r²SCAN-D4": 11.84, "B2GP-PLYP-D3(BJ)": 12.08, "CCSD(T)": 11.93}, {"member": "e⁻ + MoOBr3 → MoOBr2⁺ + Br + 2 e⁻", "ωB97M-V": 11.68, "PBE0-D3(BJ)": 11.74, "r²SCAN-D4": 11.74, "B2GP-PLYP-D3(BJ)": 11.69, "CCSD(T)": 11.67}, {"member": "e⁻ + WOBr3 → WOBr2⁺ + Br + 2 e⁻", "ωB97M-V": 11.67, "PBE0-D3(BJ)": 11.7, "r²SCAN-D4": 11.67, "B2GP-PLYP-D3(BJ)": 11.68, "CCSD(T)": 11.6}, {"member": "e⁻ + RuOBr3 → RuOBr2⁺ + Br + 2 e⁻", "note": "In the reference determinant of B2GP-PLYP-D3(BJ), RuOBr2⁺ is a mixture of spins (⟨S²⟩ is 0.93, against 0.75 for a pure doublet), which makes B2GP-PLYP-D3(BJ) less sure.", "ωB97M-V": 11.28, "PBE0-D3(BJ)": 11.36, "r²SCAN-D4": 11.37, "B2GP-PLYP-D3(BJ)": 11.42, "CCSD(T)": 11.2}, {"member": "e⁻ + IrOBr3 → IrOBr2⁺ + Br + 2 e⁻", "ωB97M-V": 11.08, "PBE0-D3(BJ)": 11.08, "r²SCAN-D4": 11.02, "B2GP-PLYP-D3(BJ)": 10.98, "CCSD(T)": 10.97}, {"member": "e⁻ + POBr3 → POBr2⁺ + Br + 2 e⁻", "ωB97M-V": 11.36, "PBE0-D3(BJ)": 11.5, "r²SCAN-D4": 11.46, "B2GP-PLYP-D3(BJ)": 11.37, "CCSD(T)": 11.37}, {"member": "e⁻ + AsOBr3 → AsOBr2⁺ (rearranged) + Br + 2 e⁻", "note": "AsOBr2⁺ has 1 new O–Br contact at a bonding distance (1.82 Å). So this value isn't comparable with an intact ion's.", "ωB97M-V": 10.99, "PBE0-D3(BJ)": 11.31, "r²SCAN-D4": 11.38, "B2GP-PLYP-D3(BJ)": 11.22, "CCSD(T)": 11.25}, {"member": "e⁻ + SbOBr3 → SbOBr2⁺ (rearranged) + Br + 2 e⁻", "note": "SbOBr2⁺ has 1 new O–Br contact at a bonding distance (1.84 Å). So this value isn't comparable with an intact ion's.", "ωB97M-V": 10.77, "PBE0-D3(BJ)": 10.94, "r²SCAN-D4": 11.05, "B2GP-PLYP-D3(BJ)": 10.99, "CCSD(T)": 11.02}], "agreement": {"margin": 0.05, "all methods": {"on_each_member's_sign": {"agree": 10, "disagree": 0}, "on_each_pair's_order": {"agree": 37, "disagree": 1, "too_close_to_tell": 7}}, "PBE0-D3(BJ) against ωB97M-V": {"on_each_member's_sign": {"agree": 10, "disagree": 0}, "on_each_pair's_order": {"agree": 39, "disagree": 1, "too_close_to_tell": 5}, "mean_difference": 0.101, "mean_absolute_difference_as_percent_of_the_mean_size": 0.9, "mean_absolute_difference_in_changes_between_members_as_percent_of_their_mean_size": 17.3}, "r²SCAN-D4 against ωB97M-V": {"on_each_member's_sign": {"agree": 10, "disagree": 0}, "on_each_pair's_order": {"agree": 38, "disagree": 1, "too_close_to_tell": 6}, "mean_difference": 0.13, "mean_absolute_difference_as_percent_of_the_mean_size": 1.2, "mean_absolute_difference_in_changes_between_members_as_percent_of_their_mean_size": 26.6}, "B2GP-PLYP-D3(BJ) against ωB97M-V": {"on_each_member's_sign": {"agree": 10, "disagree": 0}, "on_each_pair's_order": {"agree": 38, "disagree": 1, "too_close_to_tell": 6}, "mean_difference": 0.1, "mean_absolute_difference_as_percent_of_the_mean_size": 1.0, "mean_absolute_difference_in_changes_between_members_as_percent_of_their_mean_size": 28.9}, "CCSD(T) against ωB97M-V": {"on_each_member's_sign": {"agree": 10, "disagree": 0}, "on_each_pair's_order": {"agree": 38, "disagree": 1, "too_close_to_tell": 6}, "mean_difference": 0.06, "mean_absolute_difference_as_percent_of_the_mean_size": 1.0, "mean_absolute_difference_in_changes_between_members_as_percent_of_their_mean_size": 28.9}}}, {"quantity": "the threshold at 0 K of dissociative attachment, with the electron on what remains, in eV", "methods_and_checks": ["A threshold is the least energy that an electron has to bring for the parts at rest, with no barrier or resonance calculated, and a negative one means that the step gives out energy. Single points in PySCF, in a triple-zeta basis with diffuse functions (quadruple zeta for CCSD(T)), on ωB97X-D3(BJ) structures, with a shared spin–orbit shift and, unless the value is vertical, zero-point energy. A member may never have been made. Each ion has the lowest form that any start reached. Other isomers weren't searched for, and may lie lower. Thresholds of attachment aren't checked against measurements."], "members": [{"member": "e⁻ + VOBr3 → VOBr2⁻ + Br", "note": "ωB97M-V is 0.87 eV from CCSD(T) for this value, so the main value is unsure. CCSD(T) is unsure, since its triples move it by 1.36 eV for this value.", "ωB97M-V": -0.85, "PBE0-D3(BJ)": -0.38, "r²SCAN-D4": 0.4, "B2GP-PLYP-D3(BJ)": 0.7, "CCSD(T)": 0.02}, {"member": "e⁻ + NbOBr3 → NbOBr2⁻ + Br", "ωB97M-V": 1.28, "PBE0-D3(BJ)": 1.54, "r²SCAN-D4": 1.8, "B2GP-PLYP-D3(BJ)": 1.81, "CCSD(T)": 1.54}, {"member": "e⁻ + CrOBr3 → CrOBr2⁻ + Br", "note": "ωB97M-V is 0.79 eV from CCSD(T) for this value, so the main value is unsure. CCSD(T) is unsure, since its triples move it by 1.45 eV for this value. Its own record has more doubts.", "ωB97M-V": -1.85, "PBE0-D3(BJ)": -1.38, "r²SCAN-D4": -0.48, "B2GP-PLYP-D3(BJ)": -1.38, "CCSD(T)": -1.07}, {"member": "e⁻ + MoOBr3 → MoOBr2⁻ + Br", "ωB97M-V": 0.23, "PBE0-D3(BJ)": 0.74, "r²SCAN-D4": 1.05, "B2GP-PLYP-D3(BJ)": 0.84, "CCSD(T)": 0.48}, {"member": "e⁻ + WOBr3 → WOBr2⁻ + Br", "ωB97M-V": 0.98, "PBE0-D3(BJ)": 1.33, "r²SCAN-D4": 1.5, "B2GP-PLYP-D3(BJ)": 1.36, "CCSD(T)": 1.03}, {"member": "e⁻ + RuOBr3 → RuOBr2⁻ + Br", "ωB97M-V": -1.52, "PBE0-D3(BJ)": -0.98, "r²SCAN-D4": -0.51, "B2GP-PLYP-D3(BJ)": -0.77, "CCSD(T)": -1.19}, {"member": "e⁻ + IrOBr3 → IrOBr2⁻ + Br", "ωB97M-V": -1.37, "PBE0-D3(BJ)": -1.0, "r²SCAN-D4": -0.73, "B2GP-PLYP-D3(BJ)": -0.78, "CCSD(T)": -1.08}, {"member": "e⁻ + POBr3 → POBr2⁻ + Br", "ωB97M-V": -1.07, "PBE0-D3(BJ)": -0.83, "r²SCAN-D4": -0.86, "B2GP-PLYP-D3(BJ)": -0.97, "CCSD(T)": -1.01}, {"member": "e⁻ + AsOBr3 → AsOBr2⁻ + Br", "ωB97M-V": -2.14, "PBE0-D3(BJ)": -1.89, "r²SCAN-D4": -1.93, "B2GP-PLYP-D3(BJ)": -2.01, "CCSD(T)": -2.0}, {"member": "e⁻ + SbOBr3 → SbOBr2⁻ + Br", "ωB97M-V": -2.05, "PBE0-D3(BJ)": -1.85, "r²SCAN-D4": -1.85, "B2GP-PLYP-D3(BJ)": -1.94, "CCSD(T)": -1.91}], "agreement": {"margin": 0.05, "all methods": {"on_each_member's_sign": {"agree": 9, "disagree": 1}, "on_each_pair's_order": {"agree": 38, "disagree": 6, "too_close_to_tell": 1}}, "PBE0-D3(BJ) against ωB97M-V": {"on_each_member's_sign": {"agree": 10, "disagree": 0}, "on_each_pair's_order": {"agree": 43, "disagree": 0, "too_close_to_tell": 2}, "mean_difference": 0.366, "mean_absolute_difference_as_percent_of_the_mean_size": 27.4, "mean_absolute_difference_in_changes_between_members_as_percent_of_their_mean_size": 10.4}, "r²SCAN-D4 against ωB97M-V": {"on_each_member's_sign": {"agree": 9, "disagree": 1}, "on_each_pair's_order": {"agree": 39, "disagree": 5, "too_close_to_tell": 1}, "mean_difference": 0.675, "mean_absolute_difference_as_percent_of_the_mean_size": 50.6, "mean_absolute_difference_in_changes_between_members_as_percent_of_their_mean_size": 35.3}, "B2GP-PLYP-D3(BJ) against ωB97M-V": {"on_each_member's_sign": {"agree": 9, "disagree": 1}, "on_each_pair's_order": {"agree": 42, "disagree": 2, "too_close_to_tell": 1}, "mean_difference": 0.522, "mean_absolute_difference_as_percent_of_the_mean_size": 39.1, "mean_absolute_difference_in_changes_between_members_as_percent_of_their_mean_size": 31.9}, "CCSD(T) against ωB97M-V": {"on_each_member's_sign": {"agree": 9, "disagree": 0, "too_close_to_tell": 1}, "on_each_pair's_order": {"agree": 43, "disagree": 1, "too_close_to_tell": 1}, "mean_difference": 0.317, "mean_absolute_difference_as_percent_of_the_mean_size": 23.8, "mean_absolute_difference_in_changes_between_members_as_percent_of_their_mean_size": 21.4}}}]}